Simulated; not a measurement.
{"formula": "Y3RhIr2", "space_group": "Cmmm", "property": "Mössbauer parameters", "of": {"nucleus": "193Ir"}, "method": {"name": "r²SCAN", "program": "dft", "known_error": "These runs use the DFT code's usual PAW data, as the ground state did."}, "notes": ["The hyperfine field rests on the calculated magnetic order, leaves out its orbital and dipolar parts, which can be as large, and isn't given as a value. It has hardly been tested at this nucleus, and may be several times off.", "Spin–orbit coupling is left out, which can move the gradients at and beside Ir. In our tests it moved some heavy elements' by next to nothing, and Bi's in Bi₂Se₃ by over half.", "The gradients are those of the magnetic state, whose order, uneven filling of the orbitals or slight distortion can give a site a gradient or an asymmetry that the structure's symmetry forbids."], "caution": "Some of these results are doubtful; see the notes after them.", "values": {"sites": {"Ir": {"isomer_shift_mm_per_s": 1.47, "quadrupole_splitting_mm_per_s": 0.32, "contact_hyperfine_field_T": null}}}, "structure": {"cell": {"a": 4.821, "b": 14.467, "c": 3.431}, "sites": [["Y", "2a", 0, 0, 0], ["Y", "4i", 0, 0.3327, 0], ["Rh", "2c", 0.5, 0, 0.5], ["Ir", "4j", 0, 0.1659, 0.5]], "relaxed_in": "r²SCAN", "starting_structure": "a calculated one from the Alexandria database"}, "ground_state": {"method": "r²SCAN", "program": "dft", "energy_above_hull_meV_per_atom": 8, "magnetic_order": "antiferromagnetic", "kind_of_order_is_decided_in_this_method": false}, "notes_on_the_results": {"notes": ["The parameters are for atoms at rest. Velocities are for the γ ray of 73 keV. The splitting has the sign of eQVzz, for the ground level's tabulated quadrupole moment Q of +751 mb (Stone, IAEA, INDC(NDS)-0833, 2021).", "At Ir, a coarser mesh of k-points changes the quadrupole splitting by 0.09 mm/s.", "So its gradient, in 10²¹ V/m², isn't given as a value: Vzz = +1.84 along c and η = 0.90.", "At Ir the calculation gives a contact hyperfine field of size 49.4 T.", "By Löwdin's projections in the DFT code, Ir's d orbitals hold 8.14 electrons, and dxy + dx²−y² − (dxz + dyz)/2 − dz² is 0.00, with z along the axis of Vzz. These counts move charge from anions to cations, so they compare only between sites with like neighbours, and to about 0.03 electron. A positive imbalance makes Vzz more positive, but uneven p orbitals, which aren't counted, often outweigh it.", "The isomer shift is against Ir metal, from the density at the nucleus by a straight line that is fitted to the measured shifts of 7 sites. So few sites make the known error itself unsure, and five of them are complex ions, which we calculated in salts of our own choice.", "The remaining notes are on the crystal's structure and ground state.", "The magnetic order is undecided, since the lowest states are too close to rank with confidence. Only some starts reach its moments, and DFT often gives such a metal moments that the real one lacks, so this one's may not be real.", "In its magnetic order, a distortion strains the crystal by up to 0.3%, which is averaged out in the structure that is given."]}, "run_times": {"this_property": ["r²SCAN single point with electric field gradients (12 atoms, 840 k-points, spin-polarised): 4.4 min on 16 vCPUs (Intel Xeon).", "r²SCAN single point with electric field gradients on a coarser k-mesh as a check (12 atoms, 360 k-points, spin-polarised): 2.2 min on 16 vCPUs (Intel Xeon).", "r²SCAN single point (12 atoms, 384 k-points, spin-polarised): 62 s on 16 vCPUs (AMD EPYC).", "Together these used 2.0 vCPU-hours."]}}